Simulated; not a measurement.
{"formula": "Rb2PbZn2S4", "space_group": "C2/m", "property": "effective masses", "method": {"name": "r²SCAN+rVV10 without spin–orbit coupling or phonons, as the bare bands' conductivity masses, averaged over each edge's carriers at 300 K", "program": "The DFT code and BoltzTraP2 26.3.1", "known_error": "Without spin–orbit coupling, masses in compounds of Tl, Pb, Bi, Po or At can be far off, and in our tests on two lead chalcogenides were about four times the measured ones or more."}, "notes": ["A carrier's mass is the harmonic mean over directions.", "The distance to the next band is the least at one k-point, among the states within 0.1 eV of the edge.", "Spin–orbit coupling on its heavy atoms can change the masses markedly.", "Coordinates of k are in the reciprocal axes of the conventional cell.", "The remaining notes are on the crystal's structure and ground state.", "Without spin–orbit coupling, the gap in r²SCAN+rVV10 of a compound of Pb, Bi or Po can be far wider than the real one, as it is in PbTe and Bi₂Te₃.", "With spin–orbit coupling a gap in r²SCAN+rVV10 is usually too narrow, so it needn't be nearer the real one than the gap without."], "structure": {"cell": {"a": 15.7, "b": 4.018, "c": 7.823, "beta": 110.72}, "sites": [["Rb", "4i", 0.127, 0, 0.5342], ["Pb", "2a", 0, 0, 0], ["Zn", "4i", 0.3272, 0, 0.0263], ["S", "4i", 0.2087, 0, 0.1603], ["S", "4i", 0.4687, 0, 0.243]], "relaxed_in": "r²SCAN+rVV10", "starting_structure": "a calculated one from the Alexandria database"}, "values": {"electron_mass_mₑ": 0.51, "electron_masses_by_direction_mₑ": {"at 7° from a": 0.22, "along b": 1.4, "at 7° from the normal to the ab plane": 1.8}, "electron_density_of_states_mass_mₑ": 0.79, "effective_density_of_conduction_states_at_300_K_per_cm3": 1.8e+19, "conduction_bottom_at": "zone-boundary point k = (0, 0, 0.5)", "distance_to_the_next_conduction_band_eV": 0.64, "hole_mass_mₑ": 1.2, "hole_masses_by_direction_mₑ": {"along b": 0.66, "at 17° from c": 1.2, "at 17° from the normal to the bc plane": 4.4}, "hole_density_of_states_mass_mₑ": 2.4, "effective_density_of_valence_states_at_300_K_per_cm3": 9.3e+19, "valence_top_at": "near k = (1, 0.17, −0.49)", "distance_to_the_next_valence_band_eV": 0.88}, "ground_state": {"method": "r²SCAN+rVV10", "program": "dft", "energy_above_hull_meV_per_atom": 25, "magnetic_order": "none"}, "run_times": {"this_property": ["r²SCAN+rVV10 single point with band energies, 5 runs (9 atoms, 48 k-points): from 10 s (bands at 320 k-points) to 16 s (bands at 278 k-points) on 16 vCPUs (Intel Xeon), summing to 62 s.", "r²SCAN+rVV10 single point with band energies (9 atoms, 48 k-points, bands at 1 k-point): 17 s on 4 vCPUs (Intel Xeon).", "BoltzTraP2, band interpolation and Boltzmann transport (9 atoms, 3 bands, 578 irreducible k-points): 4 s on 4 vCPUs (AMD EPYC).", "Together these used 18 vCPU-minutes."]}}